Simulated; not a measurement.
{"formula": "VIr", "space_group": "Cmmm", "property": "relaxed structure and formation energy", "method": {"name": "r²SCAN", "program": "dft", "known_error": "On magnetic metals in our tests, it missed measured formation enthalpies by 0.08 eV per atom and volumes by 2% on average. Its competing phases and elements may have used any of our builds. Put on one zero, their energies agreed within 0.13 meV per atom in nine of ten, but about one magnetic run in fifty ended in another state."}, "notes": ["A learned potential took the relaxation's first steps, and DFT finished it. No distortion of lower symmetry was looked for, except any that an order of spins or orbitals brings, so the crystal may be unstable against one.", "The values with spin–orbit coupling rest on a further run, with no atom moved and the spins started along c. All the others leave it out.", "The hull is built from a list of measured and predicted phases of these elements, in the same method. Most of those were relaxed by a learned potential and then loosely by DFT, which in a few left the potential's cell as it was.", "In our tests the cohesive energies of 22 transition metals missed by 0.4 eV per atom on average, and a compound carries its elements' errors in proportion.", "The states at the Fermi level are averaged over about 0.1 eV.", "A label such as V1 counts that element's sites, in the structure's order.", "A crystal with this formula and space group has been made, but this one began from another, predicted structure, and needn't have the same arrangement of atoms.", "The formation energy is relative to bcc V and fcc Ir.", "The relaxed crystal is itself among the listed phases, one from the Materials Project."], "caution": "Some of these results are doubtful; see the notes after them.", "structure": {"cell": {"a": 7.141, "b": 7.741, "c": 3.966}, "sites": [["V", "2a", 0, 0, 0], ["V", "2b", 0.5, 0, 0], ["V", "4j", 0, 0.2148, 0.5], ["Ir", "4e", 0.25, 0.25, 0], ["Ir", "4h", 0.2779, 0, 0.5]], "relaxed_in": "r²SCAN", "before_relaxation": {"source": "a calculated one from the Alexandria database", "space_group": "Cmmm", "cell": {"a": 7.29, "b": 7.79, "c": 3.929}, "sites": [["V", "2a", 0, 0, 0], ["V", "2b", 0.5, 0, 0], ["V", "4j", 0, 0.2237, 0.5], ["Ir", "4e", 0.25, 0.25, 0], ["Ir", "4h", 0.2696, 0, 0.5]]}}, "values": {"formation_energy_eV_per_atom": -0.578, "energy_above_hull_meV_per_atom": 27, "cohesive_energy_eV_per_atom": 6.48, "band_gap_eV": 0.0, "states_at_fermi_level_per_eV_per_atom": 0.55, "unenhanced_sommerfeld_coefficient_mJ_per_K2_per_mol_of_atoms": 1.3, "density_g_per_cm3": 14.73, "volume_Å3_per_atom": 13.7, "magnetic_order": "antiferromagnetic", "kind_of_order_is_decided_in_this_method": true, "net_moment_μB_per_formula_unit": 0.0, "formation_energy_with_spin_orbit_eV_per_atom": -0.577, "band_gap_with_spin_orbit_eV": 0.0, "states_at_fermi_level_with_spin_orbit_per_eV_per_atom": 0.58, "dimensions_of_bonding": 3, "is_polar": false, "nearest_neighbours_Å": {"V–Ir": 2.54, "V–V": 2.59}, "neighbours": {"V1": "4 V at 2.59 Å and 8 Ir (4 at 2.63 and 4 at 2.81 Å) [cuboctahedron]", "V2": "8 Ir (4 at 2.54 and 4 at 2.63 Å) and 4 V at 2.97 Å [cuboctahedron]", "V3": "5 V (2 at 2.59, 2 at 2.97 and 1 at 3.33 Å) and 8 Ir (2 at 2.59, 4 at 2.68 and 2 at 2.72 Å)", "Ir1": "8 V (4 at 2.63 and 4 at 2.68 Å) and 4 Ir at 2.78 Å [cuboctahedron]", "Ir2": "8 V at 2.54 to 2.81 Å and 4 Ir at 2.78 Å"}, "lowest_mixture_of_other_formulas": [{"formula": "V3Ir", "space_group": "Pm-3n", "share_of_atoms": 0.5, "formation_energy_eV_per_atom": -0.563, "structure_is_from": "the Materials Project"}, {"formula": "VIr3", "space_group": "P6_3/mmc", "share_of_atoms": 0.5, "formation_energy_eV_per_atom": -0.554, "structure_is_from": "the Materials Project"}], "energy_above_that_mixture_meV_per_atom": -20}, "measured": ["Measured on VIr (P4/mmm): volume 14.00 Å³/atom (diffraction).", "Measured on VIr (P4/mmm): volume 13.79 Å³/atom (diffraction)."], "notes_on_the_results": {"notes": ["The crystal lies 27 meV per atom above another structure of this formula, a measured one (COD 2310206) in space group Cmmm too but with its atoms arranged differently. That structure has a formation energy of −0.605 eV per atom and 13.6 Å³ per atom, and is listed with 4 atoms in its primitive cell. On its own mesh of k-points, that structure's gap is zero in r²SCAN.", "The VIr₃ in the mixture lies 19 meV per atom below a measured form, which is in space group Pm-3m (COD 1538096).", "DFT often gives a metal weak moments that the real one lacks, so this one's may not be real."]}, "run_times": {"relaxation_and_ground_state": ["The learned potential PET-OMat, first guess at the structure, which DFT may not use (8 atoms): 9 s on 4 vCPUs (AMD EPYC).", "r²SCAN single point, 10 runs (8 atoms): from 12 s (432 k-points, light settings) to 53 s (448 k-points, spin-polarised, light settings) on 4 vCPUs, summing to 5.0 min.", "r²SCAN single point, 6 runs (spin-polarised): from 10 s (16 atoms, 6×6×6 k-mesh, light settings) to 35 s (16 atoms, 224 k-points, light settings) on 16 vCPUs, summing to 2.1 min.", "r²SCAN relaxation, 4 runs (8 atoms, 336 k-points): from 10 s (5 steps) to 28 s (spin-polarised, 5 steps) on 16 vCPUs (Intel Xeon), summing to 75 s.", "r²SCAN single point with band energies (8 atoms, 784 k-points, bands at 322 k-points, spin-polarised): 48 s on 16 vCPUs (Intel Xeon).", "r²SCAN single point with density of states (8 atoms, 192 k-points, 1,536-point k-mesh for the density of states, spin-polarised): 27 s on 16 vCPUs (Intel Xeon).", "r²SCAN+SOC single point with density of states (8 atoms, 192 k-points, 1,536-point k-mesh for the density of states): 86 s on 16 vCPUs (Intel Xeon).", "Together these used 2.0 vCPU-hours."]}}